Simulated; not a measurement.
{"formula": "Ba3ThSe7", "space_group": "Imm2", "property": "the gap, split-off energies, and Rashba and valley splittings of an insulator", "method": {"name": "a study of the band edges with spin–orbit coupling, starting from the crystal as relaxed in r²SCAN+rVV10", "program": "dft", "settings": {"functional": "r2SCAN"}, "run_in": "r²SCAN with spin–orbit coupling", "as_run": ["The DFT code calculated the crystal again in r²SCAN with spin–orbit coupling, self-consistently and with no atom moved."], "in_general": "The DFT code finds the band edges self-consistently with spin–orbit coupling, on the ground state's structure. A Rashba or other linear coefficient is half the slope at which the spins' branches part, from where time reversal joins them. In r²SCAN, split-off energies lie typically 5% under the measurements in Carrier and Wei (arXiv:cond-mat/0403409). One giant Rashba splitting matches Sakano's photoemission (arXiv:1205.3005). The gaps are too narrow. The DFT code gives the levels and spins. Our own scripts take their differences and slopes, and take the crystal field out of a split-off energy by Hopfield's model."}, "notes": ["The DFT code calculated the crystal again in r²SCAN with spin–orbit coupling, self-consistently and with no atom moved."], "structure": {"cell": {"a": 5.825, "b": 12.484, "c": 9.534}, "sites": [["Ba", "2a", 0, 0, 0], ["Ba", "4d", 0, 0.2605, 0.2917], ["Th", "2b", 0, 0.5, 0.9072], ["Se", "2a", 0, 0, 0.3493], ["Se", "4c", 0.2955, 0, 0.699], ["Se", "4d", 0, 0.2664, 0.9479], ["Se", "4d", 0, 0.4046, 0.6113]], "relaxed_in": "r²SCAN+rVV10", "starting_structure": "a calculated one from the Materials Project"}, "values": {"band_gap_with_spin–orbit_coupling_in_r²SCAN_in_eV": 1.16, "split-off_energy_of_the_valence_edge_in_r²SCAN_in_eV": null, "spin_splitting_at_the_valence_edge_in_r²SCAN_in_meV": 71, "linear_coefficient_of_the_valence_edge's_spin_splitting_in_r²SCAN_in_eV_Å": null, "share_of_Rashba's_pattern_in_the_valence_edge's_spins_in_r²SCAN_in_%": null, "share_of_the_valence_edge's_spins_on_one_axis_in_r²SCAN_in_%": null, "overall_share_of_the_valence_edge's_spins_on_one_axis_in_r²SCAN_in_%": null, "split-off_energy_of_the_conduction_edge_in_r²SCAN_in_eV": null, "spin_splitting_at_the_conduction_edge_in_r²SCAN_in_meV": 0, "linear_coefficient_of_the_conduction_edge's_spin_splitting_in_r²SCAN_in_eV_Å": 0.06, "share_of_Rashba's_pattern_in_the_conduction_edge's_spins_in_r²SCAN_in_%": 37, "share_of_the_conduction_edge's_spins_on_one_axis_in_r²SCAN_in_%": 73, "overall_share_of_the_conduction_edge's_spins_on_one_axis_in_r²SCAN_in_%": 73, "valley_splitting_of_the_valence_edge_in_r²SCAN_in_meV": 71}, "notes_on_the_results": {"notes": ["Band gap with the coupling: 1.16 eV, indirect, from a point near k = (0.54, 0, 0) to the zone-boundary point k = (0.5, 0.5, 0), against 1.20 eV without it. At the valence edge's k-point the direct gap is only 58 meV wider. Here k is in the reciprocal axes of the conventional cell.", "Without the coupling, neither edge is a threefold level that lies clear of the other bands, so no split-off energy is given.", "Spins at the valence edge: the band's two branches lie 71 meV apart, with their spins along [0 1 0]. The edge is a valley away from the k-points at which time reversal makes them meet, so it has no linear coefficient. Of such points the band comes nearest to the edge at the zone-boundary point k = (0.5, 0, 0.5), 66 meV lower, near which its branches part by 2αk, with α of 0.09 eV Å roughly along [3 0 −2], 0.07 along [0 1 0], and next to nothing at right angles to both.", "Spins at the conduction edge: the band's two branches lie within 1 meV of each other. Near the zone-boundary point k = (0.5, 0.5, 0) they part by 2αk, with a linear coefficient α of 0.06 eV Å roughly along [1 0 0], under 0.05 along [0 0 1], and next to nothing at right angles to both. The spins mix Rashba's pattern with a radial one. Their component along any one axis makes up at most 73% of their squared length, with each direction of k weighted by its splitting squared. Rashba's pattern makes up 37% of the spins' squared length, with the same weights."]}, "run_times": {"this_calculation": ["r²SCAN single point, 2 runs (11 atoms): 19 s (32 k-points) and 47 s (135 k-points) on 4 vCPUs (AMD EPYC).", "r²SCAN single point with band energies (11 atoms, 32 k-points, bands at 57 k-points): 13 s on 16 vCPUs (AMD EPYC).", "r²SCAN single point with band energies (11 atoms, 32 k-points, bands at 28 k-points): 32 s on 4 vCPUs (AMD EPYC).", "r²SCAN+SOC single point with band energies (11 atoms, 32 k-points, with a search for the band edges over many further k-points): 1.8 min on 16 vCPUs (AMD EPYC).", "Together these used 39 vCPU-minutes."]}}